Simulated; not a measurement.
{"formula": "Mn4FeRh5", "space_group": "P4/mmm", "property": "electric field gradients and quadrupole couplings", "method": {"name": "r²SCAN", "program": "dft", "known_error": "In our tests on 74 crystals, none a known magnet or with a U, 83 quadrupole couplings lay typically 10% from the measured ones, but small ones can be far off, and in four salts with nearly degenerate d orbitals Fe's Mössbauer splittings were mostly 1.6 to 3 times too large."}, "notes": ["The gradients are for atoms at rest. Vzz is the tensor's principal value of largest size. A coupling is the size of eQVzz/h, for the isotope's tabulated quadrupole moment Q (Stone, IAEA, INDC(NDS)-0833, 2021). A site's number counts its element's sites in the structure's order.", "The gradients are those of the magnetic state, whose order, uneven filling of the orbitals or slight distortion can give a site a gradient or an asymmetry that the structure's symmetry forbids. Where it makes a site's atoms differ, the largest is given. An NQR line leaves out the hyperfine field of that order, which would split it.", "The remaining notes are on the crystal's structure and ground state.", "r²SCAN puts the magnetic metals Cr, Fe and Co too low in energy beside many of their compounds, so one that has been made can seem unstable, most of all where that element is among its competing phases.", "r²SCAN can give a metal moments that are too large, or that the real one lacks, and can choose the wrong order.", "r²SCAN's large moments on Mn made several metals' volumes over 5% too large in our tests."], "caution": "Some of these results are doubtful; see the notes after them.", "structure": {"cell": {"a": 3.021, "c": 15.129}, "sites": [["Mn", "2g", 0, 0, 0.2005], ["Mn", "2g", 0, 0, 0.4], ["Fe", "1a", 0, 0, 0], ["Rh", "1d", 0.5, 0.5, 0.5], ["Rh", "2h", 0.5, 0.5, 0.0961], ["Rh", "2h", 0.5, 0.5, 0.3005]], "relaxed_in": "r²SCAN", "starting_structure": "a guess, made by putting other elements into another crystal's structure, and relaxing or resizing it with learned potentials"}, "values": {"sites": {"Mn1": {"Vzz_1e21_V_per_m2": -0.17, "asymmetry": 0.0, "Vzz_axis": "along c", "isotope": "55Mn", "quadrupole_coupling_size_MHz": 1.35, "highest_NQR_line_MHz": 0.405}, "Mn2": {"Vzz_1e21_V_per_m2": 0.07, "asymmetry": 0.0, "Vzz_axis": "along c", "isotope": "55Mn", "quadrupole_coupling_size_MHz": 0.556, "highest_NQR_line_MHz": 0.167}, "Fe": {"Vzz_1e21_V_per_m2": 0.49, "asymmetry": 0.0}, "Rh1": {"Vzz_1e21_V_per_m2": -0.21, "asymmetry": 0.0}, "Rh2": {"Vzz_1e21_V_per_m2": -0.75, "asymmetry": 0.0}, "Rh3": {"Vzz_1e21_V_per_m2": 0.6, "asymmetry": 0.0}}}, "ground_state": {"method": "r²SCAN", "program": "dft", "energy_above_hull_meV_per_atom": 6, "magnetic_order": "ferromagnetic"}, "notes_on_the_results": {"notes": ["At Mn1, a coarser mesh of k-points changes the gradient by 8%.", "At Mn2, a coarser mesh of k-points changes the gradient by 8%.", "By Löwdin's projections, Mn1's d orbitals hold 5.52 electrons, and dxy + dx²−y² − (dxz + dyz)/2 − dz² is −0.01, with z along the axis of Vzz; Mn2's d orbitals hold 5.52 electrons, and dxy + dx²−y² − (dxz + dyz)/2 − dz² is 0.00, with z along the axis of Vzz. These counts move charge from anions to cations, so they compare only between sites with like neighbours, and to about 0.03 electron. A positive imbalance makes Vzz more positive, but uneven p orbitals, which aren't counted, often outweigh it.", "At Fe, Rh1, Rh2 and Rh3, a coarser mesh of k-points may change the gradient by up to a quarter, or by 0.04 × 10²¹ V/m² where it is small.", "The remaining notes are on the crystal's structure and ground state.", "The ground state leaves out spin–orbit coupling, which is strong on Rh, and can change or remove the moments, and with them the order and any gap."]}, "run_times": {"this_property": ["r²SCAN single point with electric field gradients, 2 runs (10 atoms, spin-polarised): 31 s (1,350 k-points) and 54 s (2,888 k-points) on 16 vCPUs (AMD EPYC).", "r²SCAN single point (10 atoms, 676 k-points, spin-polarised): 20 s on 16 vCPUs (AMD EPYC).", "Together these used 28 vCPU-minutes."]}}